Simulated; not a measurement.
{"material": "amorphous Bi₂₅Ga₁₅Al₁₁Te₄₉ oxide", "family": "optical oxide films and glasses", "design": {"base": "Te", "second": "Bi", "second_percent": 25, "third": "Ga", "third_percent": 15, "fourth": "Al", "fourth_percent": 11}, "nominal_atomic_percent": {"Al": 4.01, "Bi": 9.11, "Ga": 5.46, "O": 63.57, "Te": 17.85}, "method": "One cell of this glass, which learned potentials quenched from the melt and DFT then relaxed. One cell's values scatter about the glass's. Springs kept the hot anions from pairing. So fast a quench leaves more disorder than a real glass has, and the composition may really crystallise or unmix. VASP then calculated the cells in r²SCAN+rVV10 at one k-point, without spin. A cell counts as relaxed if no force is over 0.15 eV/Å. A learned potential proposes how the ions follow a strain or a field, and directions in which it slides are pinned. That can leave one cell's modulus a fifth too high. The moduli are Voigt's averages, an upper bound. Neighbours are counted within 1.32 times the cation's usual distance to its three nearest anions, and their means are over the cations. The mean bond length averages each kind of bond's median. The formation energy is from the elements' crystals and molecules, whose runs had their own cutoff and k-meshes, with no correction. The electrons' responses are plain r²SCAN's. ε∞ and the Born charges are from our DFT code, by perturbation theory on a 3×3×3 mesh, and the ions' part of κ from its r²SCAN+rVV10 forces at one k-point. For the charges and the ions' part, our DFT code first relaxed each cell's atoms and volume again, in r²SCAN+rVV10. ε∞, the other values and any relaxed structure shown are of the cells as VASP had relaxed them. The spectrum is VASP's, of independent electrons on a 2×2×2 mesh, with the empty bands raised by HSE06's shift. Tauc's line is fitted where α is 30,000 to 200,000 per cm, and no gap is given where it ends well below the cells' lowest transitions. The index is at 633 nm, from our DFT code's ε∞, with that spectrum's dispersion.", "check_against_measurements": {"summary": "Against measurements on dense films and bulk glasses of oxides and oxynitrides, this method's mean error, and its root-mean-square error in a change, were: density 1% low and 5% (45 cases); Young's modulus 18% low and 21% (29 cases); index 1% high and 3% (34 cases); dielectric constant κ 3% low and 37% (76 cases); Tauc gap 13% low and 23% (31 cases, and 1 with no value). Over amorphous materials of all sorts, they were 1% high and 2% for 50 bond lengths, and 1% high and 13% for 53 coordination numbers. No formation energy or thermal conductivity was compared. Those cases had ε∞, the Born charges and the forces from VASP, so the index and κ with our DFT code's haven't been compared with measurements.", "properties": {"density": {"bar": "met", "least_change_taken_as_resolved": "12%"}, "Young's modulus": {"bar": "missed, with an error in a change of 21% (23% among films), against a bar of 11% and 64% for predicting no change", "least_change_taken_as_resolved": "26%"}, "refractive index": {"bar": "missed, with an error in a change of 4.1% among films, against a bar of 3.5% and 19% for predicting no change", "least_change_taken_as_resolved": "7%"}, "dielectric constant κ": {"bar": "missed, with an error in a change of 37% (45% among films), against a bar of 15% and 90% for predicting no change", "least_change_taken_as_resolved": "57%"}, "Tauc gap": {"bar": "missed, with an error in a change of 23%, against a bar of 9% and 39% for predicting no change", "least_change_taken_as_resolved": "26%"}, "mean bond length": {"bar": "missed, with an error in a change of 2.7% among films, against a bar of 2% and 22% for predicting no change", "least_change_taken_as_resolved": "4%"}, "mean coordination number": {"bar": "missed, with an error in a change of 13% (15% among films), against a bar of 10% and 69% for predicting no change", "least_change_taken_as_resolved": "17%"}}}, "atoms_in_the_cell": {"Al": 4, "Bi": 10, "Ga": 6, "O": 66, "Te": 18}, "density_g_per_cm3": 6.163, "youngs_modulus_gpa": 50.023, "mean_coordination": 4.5, "mean_bond_length_angstrom": 2.062, "formation_energy_ev_per_atom": -1.504, "static_dielectric_constant": 24.369, "refractive_index": 2.159, "tauc_gap_ev": 3.633, "bulk_modulus_gpa": 38.77, "shear_modulus_gpa": 19.465, "electronic_dielectric_constant": 4.405, "hse06_gap_between_levels_at_gamma_ev": 3.692, "failures": [], "structure_from_the_learned_potential": {"cubic_cell_side_angstrom": 11.698, "positions_angstrom": {"Al": [[8.911, 3.348, 6.568], [4.656, 7.35, 9.711], [0.504, 1.183, 7.121], [4.639, 7.352, 6.59]], "Bi": [[1.102, 2.967, 9.744], [7.64, 9.29, 10.308], [0.5, 9.101, 2.85], [7.133, 0.745, 8.128], [8.877, 8.188, 1.763], [9.724, 11.505, 1.347], [7.832, 7.689, 7.223], [1.889, 6.195, 8.349], [3.562, 6.373, 0.966], [4.541, 3.286, 9.737]], "Ga": [[7.568, 2.329, 1.849], [3.891, 1.219, 6.708], [5.791, 10.26, 5.642], [10.301, 5.07, 8.553], [1.842, 3.306, 5.824], [7.338, 1.064, 4.827]], "O": [[8.636, 9.212, 8.424], [0.521, 3.719, 0.411], [7.368, 2.417, 9.645], [3.477, 2.513, 5.523], [2.628, 5.116, 6.263], [0.038, 5.369, 9.593], [3.022, 4.415, 1.653], [9.145, 6.193, 2.58], [7.396, 8.088, 3.755], [11.09, 2.647, 2.728], [2.131, 0.348, 7.06], [7.71, 2.102, 6.346], [4.048, 6.894, 8.138], [8.746, 6.119, 8.692], [6.507, 7.38, 9.204], [0.775, 6.961, 4.892], [5.833, 4.611, 8.238], [10.15, 9.617, 2.786], [6.265, 6.383, 1.999], [10.057, 3.213, 5.253], [2.741, 4.432, 9.181], [4.618, 6.037, 10.913], [0.117, 0.897, 8.864], [4.766, 8.914, 10.543], [1.51, 10.451, 10.788], [9.076, 0.367, 9.488], [10.725, 0.258, 6.589], [7.878, 4.773, 6.268], [2.202, 8.546, 0.983], [11.135, 0.542, 11.329], [5.645, 8.959, 1.503], [0.366, 5.272, 2.361], [1.432, 4.276, 4.278], [8.312, 1.665, 3.411], [1.128, 2.834, 7.466], [7.33, 11.206, 5.808], [3.204, 9.738, 8.376], [0.334, 10.287, 4.787], [11.134, 5.526, 6.895], [9.568, 10.088, 11.429], [1.36, 6.297, 0.037], [7.602, 10.864, 1.777], [4.987, 1.766, 8.079], [4.32, 11.171, 6.302], [5.581, 6.08, 5.811], [7.734, 4.125, 1.625], [0.521, 9.709, 7.43], [2.912, 1.937, 10.182], [5.959, 10.618, 8.866], [2.56, 7.654, 9.991], [11.064, 7.584, 1.272], [3.428, 11.2, 0.998], [9.019, 4.457, 10.701], [5.762, 1.947, 1.795], [0.627, 10.99, 1.81], [5.288, 9.899, 3.922], [9.929, 7.659, 5.627], [5.535, 1.224, 4.479], [8.508, 1.699, 0.396], [0.678, 1.776, 5.24], [9.664, 3.393, 8.134], [3.235, 7.644, 5.568], [5.875, 11.177, 11.398], [5.795, 8.668, 6.557], [8.358, 7.2, 11.173], [5.497, 3.987, 3.733]], "Te": [[7.553, 5.783, 10.206], [5.993, 4.319, 6.399], [10.684, 1.705, 4.292], [2.504, 10.159, 6.718], [1.758, 0.106, 0.466], [1.205, 8.35, 11.121], [1.319, 3.538, 2.199], [4.429, 10.665, 9.987], [10.784, 11.203, 9.776], [10.717, 6.053, 5.138], [2.494, 6.078, 4.628], [11.321, 5.657, 0.593], [10.797, 10.083, 6.187], [9.114, 2.497, 10.365], [5.602, 8.097, 3.246], [7.475, 5.332, 3.035], [5.711, 10.984, 1.609], [4.613, 2.413, 3.313]]}}, "structure_relaxed_by_dft": {"cubic_cell_side_angstrom": 11.716, "positions_angstrom": {"Al": [[8.892, 3.366, 6.58], [4.626, 7.36, 9.737], [0.483, 1.189, 7.104], [4.621, 7.359, 6.595]], "Bi": [[1.112, 2.964, 9.763], [7.679, 9.325, 10.218], [0.535, 9.116, 2.848], [7.152, 0.739, 8.119], [8.97, 8.239, 1.635], [9.776, 11.514, 1.36], [7.849, 7.622, 7.136], [1.883, 6.19, 8.379], [3.559, 6.366, 0.954], [4.577, 3.291, 9.752]], "Ga": [[7.595, 2.393, 1.87], [3.893, 1.235, 6.704], [5.797, 10.264, 5.65], [10.291, 5.031, 8.609], [1.816, 3.34, 5.848], [7.33, 1.078, 4.831]], "O": [[8.668, 9.166, 8.324], [0.531, 3.752, 0.424], [7.344, 2.388, 9.699], [3.458, 2.548, 5.543], [2.566, 5.158, 6.283], [0.05, 5.324, 9.618], [3.016, 4.416, 1.675], [9.205, 6.228, 2.539], [7.36, 7.937, 3.837], [11.085, 2.744, 2.759], [2.119, 0.357, 7.049], [7.707, 2.115, 6.349], [4.037, 6.916, 8.15], [8.745, 6.119, 8.698], [6.503, 7.354, 9.258], [0.702, 6.993, 4.959], [5.828, 4.62, 8.25], [10.199, 9.646, 2.79], [6.284, 6.407, 1.978], [10.035, 3.255, 5.259], [2.748, 4.418, 9.184], [4.608, 6.004, 10.901], [0.07, 0.892, 8.852], [4.819, 8.932, 10.544], [1.55, 10.46, 10.819], [9.05, 0.194, 9.496], [10.735, 0.231, 6.581], [7.848, 4.783, 6.292], [2.177, 8.564, 0.985], [11.115, 0.507, 11.321], [5.781, 8.978, 1.505], [0.404, 5.333, 2.341], [1.399, 4.316, 4.284], [8.341, 1.712, 3.439], [1.107, 2.834, 7.499], [7.321, 11.245, 5.847], [3.201, 9.845, 8.449], [0.377, 10.317, 4.785], [11.137, 5.497, 6.925], [9.571, 9.983, 11.572], [1.359, 6.318, 0.006], [7.652, 10.927, 1.872], [5.005, 1.758, 8.089], [4.316, 11.189, 6.305], [5.548, 6.07, 5.835], [7.77, 4.189, 1.629], [0.507, 9.759, 7.438], [2.936, 1.933, 10.206], [5.986, 10.644, 8.89], [2.602, 7.677, 10.03], [11.107, 7.627, 1.207], [3.455, 11.237, 1.013], [9.079, 4.437, 10.652], [5.791, 1.963, 1.811], [0.661, 11.011, 1.803], [5.38, 9.894, 3.901], [9.84, 7.574, 5.713], [5.523, 1.222, 4.473], [8.547, 1.759, 0.418], [0.618, 1.833, 5.268], [9.643, 3.363, 8.144], [3.208, 7.655, 5.582], [5.957, 11.143, 11.442], [5.774, 8.672, 6.565], [8.405, 7.224, 11.15], [5.54, 3.973, 3.76]], "Te": [[7.546, 5.835, 10.204], [5.974, 4.323, 6.411], [10.662, 1.769, 4.285], [2.528, 10.195, 6.773], [1.796, 0.09, 0.463], [1.221, 8.374, 11.122], [1.306, 3.572, 2.225], [4.49, 10.694, 10.048], [10.814, 11.215, 9.759], [10.706, 6.025, 5.184], [2.424, 6.128, 4.655], [11.362, 5.657, 0.581], [10.844, 10.1, 6.161], [9.089, 2.504, 10.393], [5.617, 8.079, 3.224], [7.546, 5.422, 3.024], [5.787, 10.977, 1.639], [4.636, 2.434, 3.305]]}}, "run_times": ["r²SCAN response to a field in our DFT code, 8 runs (99 to 104 atoms): 32 to 47 s each on one H100.", "r²SCAN+rVV10 relaxation in our DFT code, 4 runs (99 to 104 atoms): 89 to 195 s each on 8 vCPUs (AMD EPYC, Intel Xeon).", "r²SCAN+rVV10 force constants in our DFT code, along moves proposed by the learned potential PET-MAD-S 1.6, 4 runs (99 to 104 atoms): 236 to 1,170 s each on 8 vCPUs (AMD EPYC, Intel Xeon)."]}